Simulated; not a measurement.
{"formula": "In2S3", "space_group": "R-3c", "property": "elastic stiffness", "method": {"name": "r²SCAN, from the stresses under strains of about 1% with the atoms relaxed, at 0 K", "program": "dft", "known_error": "In our tests of r²SCAN on semiconductors and insulators without moments, the bulk modulus was typically 6% from the measured one (167 crystals), and the shear modulus 4%, mostly too high (57)."}, "notes": ["The constants are the independent ones, in Voigt's notation, with x along a and y in the plane of a and b.", "The first three moduli are a polycrystal's, as Hill's means of Reuss's and Voigt's bounds, and they give the sound speeds and the Debye temperature. The hydrostatic bulk modulus is a single crystal's, in the limit of zero pressure. The minimum conductivity is Cahill's estimate of what vibrations alone would carry in the same solid fully disordered, at high temperature, and isn't the crystal's.", "An elastically stable crystal can still have unstable vibrations.", "The remaining notes are on the crystal's structure and ground state.", "The measured crystal that matches it was made under high pressure, and may be only metastable at normal pressure.", "A real form can lie above another if it is made at high pressure or temperature. DFT can also misrank two forms, as r²SCAN puts rutile above anatase, and hcp Co above bcc."], "structure": {"cell": {"a": 6.601, "c": 17.728}, "sites": [["In", "12c", 0, 0, 0.1455], ["S", "18e", 0.2995, 0, 0.25]], "relaxed_in": "r²SCAN", "starting_structure": "a measured one from the Crystallography Open Database"}, "values": {"bulk_modulus_GPa": 83.1, "shear_modulus_GPa": 27.6, "young_modulus_GPa": 74.5, "poisson_ratio": 0.35, "elastically_stable": true, "elastic_constants_GPa": {"C11": 132, "C12": 74.1, "C13": 54.7, "C33": 121, "C44": 22.5, "C14": 1.2}, "density_g_per_cm3": 4.85, "hydrostatic_bulk_modulus_GPa": 82.6, "bulk_modulus_bounds_GPa": [82.6, 83.5], "shear_modulus_bounds_GPa": [27.0, 28.2], "universal_anisotropy_index": 0.23, "bulk_over_shear_modulus": 3.01, "young_moduli_along_x_y_z_GPa": [84.1, 84.1, 92.1], "linear_compressibilities_along_x_y_z_per_TPa": [3.51, 3.51, 5.08], "longitudinal_sound_speed_km_per_s": 4.97, "transverse_sound_speed_km_per_s": 2.38, "mean_sound_speed_km_per_s": 2.68, "debye_temperature_K": 283, "minimum_lattice_thermal_conductivity_W_per_m_K": 0.68}, "measured": ["Measured on In2S3 (I41/amd): bulk modulus 63 GPa (powder, high-pressure X-ray diffraction).", "Measured on In2S3 (I41/amd): bulk modulus 57 GPa (powder, 300 K, synchrotron X-ray diffraction in a diamond anvil cell).", "Measured on In2S3 (I41/amd): density 4.63 g/cm³.", "Measured on In2S3 (β, I41/amd): density 4.61 g/cm³.", "Measured on In2S3 (β, I41/amd): density 4.63 g/cm³ (300 K)."], "ground_state": {"method": "r²SCAN", "program": "dft", "energy_above_hull_meV_per_atom": 21, "magnetic_order": "none"}, "notes_on_the_results": {"notes": ["The remaining notes are on the crystal's structure and ground state.", "The crystal lies 21 meV per atom above another structure of this formula, a measured one (COD 4000813) in space group I4_1/amd.", "At its size, the gap in r²SCAN is typically 20 to 40% too narrow, by our tests, and can be under half the real one."]}, "run_times": {"this_property": ["r²SCAN relaxation in a fixed cell for the elastic constants, 4 runs (10 atoms, 108 k-points): from 13 s (4 steps) to 29 s (6 steps) on 16 vCPUs, summing to 80 s."]}}